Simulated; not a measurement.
{"formula": "NaCaPuF6", "space_group": "P3", "property": "relaxed structure and formation energy", "method": {"name": "r²SCAN+U (U = 1 eV on Pu)", "program": "dft", "known_error": "On 18 oxides and halides of Np and Pu in our tests, each left out of the fit of its elements' energies, it missed measured formation enthalpies by 0.04 eV per atom on average, but, partly against estimated enthalpies, it put some halides 0.05 to 0.27 too low."}, "notes": ["A learned potential took the relaxation's first steps, and DFT finished it. No distortion of lower symmetry was looked for, except any that an order of spins or orbitals brings, so the crystal may be unstable against one.", "The values with spin–orbit coupling rest on a further run, with no atom moved and the spins started along c. All the others leave it out.", "The hull is built from a list of measured and predicted phases of these elements, in the same method. Most of those were relaxed by a learned potential and then loosely by DFT, which in a few left the potential's cell as it was.", "The energies of the metals with a U, and of O₂, F₂ and Cl₂, each have a shift that is fitted to measured formation enthalpies.", "The density takes Pu's mass number as 244.", "A label such as F1 counts that element's sites, in the structure's order.", "The formation energy is relative to bcc Na, fcc Ca, Pu's fitted energy and F₂'s fitted energy.", "Our list of phases has no other structure of this formula, so none was compared.", "The moments on plutonium are the spins alone, without the orbital moment, which opposes the spin and is usually as large or larger. The real moments on plutonium, and their order, may be quite different, or they may vanish. With five 5f electrons plutonium's real moment is about 1 μB at most, and with six it is zero, so a larger spin here doesn't mean a larger real moment.", "Plutonium has no stable isotope, so this crystal is radioactive.", "Its gap is called direct or indirect in the zone of the magnetic cell, which is twice as large as the crystal's primitive cell and folds its bands.", "The formation energy isn't corrected for spin–orbit coupling.", "In our tests on NpO₂ and PuO₂, the gap in r²SCAN+U was 0.9 to 1.4 eV too narrow (against the measured gaps in McCleskey et al., J. Appl. Phys. 113, 013515, 2013).", "With spin–orbit coupling a gap in r²SCAN+U is usually too narrow, so it needn't be nearer the real one than the gap without.", "r²SCAN+U can choose the wrong magnetic order, or give one to a crystal that really has none."], "caution": "Some of these results are doubtful; see the notes after them.", "structure": {"cell": {"a": 6.034, "c": 3.708}, "sites": [["Na", "1a", 0, 0, 0], ["Ca", "1b", "1/3", "2/3", 0.2383], ["Pu", "1c", "2/3", "1/3", 0.7226], ["F", "3d", 0.0839, 0.6986, 0.734], ["F", "3d", 0.3902, 0.0826, 0.225]], "relaxed_in": "r²SCAN+U (U = 1 eV on Pu)", "before_relaxation": {"source": "a calculated one, made by putting other elements into a structure from the Materials Project or the Crystallography Open Database and relaxing it with the learned potential PET-OMat", "space_group": "P3", "cell": {"a": 6.11, "c": 3.75}, "sites": [["Na", "1a", 0, 0, 0], ["Ca", "1b", "1/3", "2/3", 0.2521], ["Pu", "1c", "2/3", "1/3", 0.7319], ["F", "3d", 0.0804, 0.6942, 0.7438], ["F", "3d", 0.3926, 0.0846, 0.2362]]}}, "values": {"formation_energy_eV_per_atom": -3.953, "energy_above_hull_meV_per_atom": 5, "band_gap_eV": 1.85, "gap_is_direct": false, "least_direct_gap_eV": 1.87, "density_g_per_cm3": 5.98, "volume_Å3_per_atom": 12.99, "magnetic_order": "antiferromagnetic", "kind_of_order_is_decided_in_this_method": true, "net_moment_μB_per_formula_unit": 0.0, "band_gap_with_spin_orbit_eV": 1.74, "dimensions_of_bonding": 3, "is_polar": true, "nearest_neighbours_Å": {"Na–F": 2.31, "Ca–F": 2.36, "Pu–F": 2.38}, "neighbours": {"Na": "6 F (3 at 2.31 and 3 at 2.34 Å)", "Ca": "9 F (3 at 2.36, 3 at 2.44 and 3 at 2.47 Å) [CaF₉ tricapped trigonal prism]", "Pu": "9 F (3 at 2.38, 3 at 2.44 and 3 at 2.45 Å) [PuF₉ tricapped trigonal prism]", "F1": "1 Na at 2.34 Å, 1 Pu at 2.38 Å and 2 Ca at 2.44 and 2.47 Å", "F2": "1 Na at 2.31 Å, 1 Ca at 2.36 Å and 2 Pu at 2.44 and 2.45 Å"}, "shortest_distances_of_other_pairs_Å": {"Na–Ca": 3.59, "Na–Pu": 3.63, "Na–Na": 3.71, "Ca–Ca": 3.71, "Pu–Pu": 3.71, "Ca–Pu": 3.92}, "lowest_mixture_of_other_formulas": [{"formula": "PuF3", "space_group": "P6_3cm", "share_of_atoms": 0.444, "formation_energy_eV_per_atom": -4.229, "structure_is_by_analogy": true}, {"formula": "CaF2", "space_group": "Fm-3m", "share_of_atoms": 0.333, "formation_energy_eV_per_atom": -4.259, "structure_is_from": "the Materials Project"}, {"formula": "NaF", "space_group": "Fm-3m", "share_of_atoms": 0.222, "formation_energy_eV_per_atom": -2.962, "structure_is_from": "the Materials Project"}], "energy_above_that_mixture_meV_per_atom": 5}, "notes_on_the_results": {"notes": ["Through its 6 F, Na shares edges with 3 Ca and 3 Pu, and corners with 3 Ca and 3 Pu. Through its 9 F, Ca shares faces with 2 Ca, edges with 3 Na and 6 Pu, and corners with 3 Na. Through its 9 F, Pu shares faces with 2 Pu, edges with 3 Na and 6 Ca, and corners with 3 Na.", "An order of the f orbitals strains the crystal by up to 0.3% and shifts atoms by up to 0.02 Å, which is averaged out in the structure that is given. Before that averaging, Pu has 9 F at 2.36 to 2.47 Å.", "Occupations of the f shells' natural orbitals, out of 1 for each spin, with U = 1 eV on Pu: Pu, majority 0.99 × 5, 0.04 × 2 and minority 0.03 × 2, 0.02 × 5. These 5f orbitals are found without spin–orbit coupling, which would mix them, so the real states are combinations of them.", "The electrons with a U may settle in several states, and this is the lowest that a search found in this cell. The orbitals with a U have less symmetry than the starting structure, and the atoms were free to follow."]}, "run_times": {"relaxation_and_ground_state": ["r²SCAN+U single point, 23 runs (spin-polarised): from 23 s to 5.2 min (both of those: 9 atoms, 72 k-points) on 4 vCPUs, summing to 33 min.", "r²SCAN+U single point, 2 runs (spin-polarised): 21 s (36 atoms, 16 k-points, light settings) and 55 s (18 atoms, 162 k-points) on 16 vCPUs (AMD EPYC).", "r²SCAN+U search for the lowest filling of the orbitals, 3 runs (spin-polarised, light settings): from 45 s (18 atoms, 12 k-points) to 1.9 min (9 atoms, 24 k-points) on 4 vCPUs (Intel Xeon), summing to 4.5 min.", "r²SCAN+U relaxation (9 atoms, 72 k-points, spin-polarised, 9 steps): 5.0 min on 4 vCPUs (Intel Xeon).", "r²SCAN+U relaxation, 4 runs (9 atoms, spin-polarised): from 68 s (80 k-points, 5 steps) to 3.1 min (80 k-points, 9 steps) on 16 vCPUs, summing to 7.1 min.", "r²SCAN+U single point with band energies, 3 runs (18 atoms, spin-polarised): from 21 s (36 k-points, bands at 13 k-points) to 77 s (162 k-points, bands at 162 k-points) on 16 vCPUs (AMD EPYC), summing to 2.6 min.", "r²SCAN+U+SOC single point with band energies, 2 runs (18 atoms, 36 k-points): 1.8 min (bands at 13 k-points) and 22 min (with a search for the band edges over many further k-points) on 16 vCPUs.", "Together these used 12 vCPU-hours."]}}